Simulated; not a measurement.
{"formula": "Mg2ZnMoN4", "space_group": "I-42m", "property": "spin–orbit splittings at the band edges", "method": {"name": "r²SCAN with spin–orbit coupling", "program": "dft", "known_error": "In our tests on 11 semiconductors with no atom heavier than tellurium, r²SCAN's split-off energies were typically 5% under the measured ones (in Carrier and Wei, arXiv:cond-mat/0403409), while its gaps are usually too narrow, and its spin splittings have had only one test against measurement (Sakano et al., arXiv:1205.3005)."}, "notes": ["The bands, and so the gap, were made self-consistent with spin–orbit coupling, with no atom moved.", "Coordinates of k are in the reciprocal axes of the conventional cell.", "The remaining notes are on the crystal's structure and ground state.", "The gap in r²SCAN is typically 20 to 30% too narrow, by our tests."], "values": {"r²SCAN_gap_without_the_coupling_eV": 1.96, "r²SCAN_gap_with_the_coupling_eV": 1.96, "valence_top_at": "near k = (0.42, 0, 0)", "conduction_bottom_at": "zone-boundary point k = (0, 0, 1)", "valence_spin_splitting_meV": 12, "conduction_spin_splitting_meV": 0, "conduction_spin_splitting_coefficient_α_eV_Å": 0.09}, "structure": {"cell": {"a": 4.641, "c": 9.326}, "sites": [["Mg", "4d", 0, 0.5, 0.25], ["Zn", "2a", 0, 0, 0], ["Mo", "2b", 0, 0, 0.5], ["N", "8i", 0.2316, 0.2316, 0.3846]], "relaxed_in": "r²SCAN", "starting_structure": "a calculated one from the Alexandria database"}, "ground_state": {"method": "r²SCAN", "program": "dft", "energy_above_hull_meV_per_atom": 34, "magnetic_order": "none"}, "notes_on_the_results": {"notes": ["Without the coupling, neither edge is a threefold level that lies clear of the other bands, so no split-off energy is given.", "Spins at the valence edge: the band's two branches lie 12 meV apart. The edge is a valley away from the k-points at which time reversal makes them meet, so it has no linear coefficient.", "Spins at the conduction edge: the band's two branches lie within 1 meV of each other. Near the zone-boundary point k = (0, 0, 1) they part by 2αk, with a linear coefficient α of 0.09 eV Å across [0 0 1] and next to nothing along it. The spins turn the opposite way to k as k goes round the point, in Dresselhaus's pattern. Their component along any one axis makes up at most 50% of their squared length, with each direction of k weighted by its splitting squared. Rashba's pattern makes up 0% of the spins' squared length, with the same weights."]}, "run_times": {"this_property": ["r²SCAN+SOC single point with band energies (8 atoms, 5×5×5 k-mesh, with a search for the band edges over many further k-points): 9 s on 16 vCPUs (AMD EPYC)."]}}